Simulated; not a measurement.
{"formula": "Fr5AgCl4", "space_group": "I4/mmm", "property": "electric field gradients and quadrupole couplings", "method": {"name": "r²SCAN+rVV10", "program": "dft", "known_error": "In our tests on 74 crystals, 83 quadrupole couplings of various elements lay typically 10% from the measured ones, and within 25% four times in five, though small ones can be far off."}, "notes": ["The gradients are for atoms at rest. Vzz is the tensor's principal value of largest size. A coupling is the size of eQVzz/h, for the isotope's tabulated quadrupole moment Q (Stone, IAEA, INDC(NDS)-0833, 2021). A site's number counts its element's sites in the structure's order.", "We haven't compared a gradient at Fr1, Fr2 and Fr3 with measurement, so the known error doesn't cover it.", "The values leave out spin–orbit coupling.", "The remaining notes are on the crystal's structure and ground state.", "Nearly all the compounds of Fr from which the hull is built are copies of like elements' compounds, so a missing competing phase is likelier than usual.", "r²SCAN+rVV10 puts Cu's and Ag's filled d levels too high, so such a compound's gap is typically 1 to 2 eV too narrow, and can close."], "structure": {"cell": {"a": 5.045, "c": 35.731}, "sites": [["Fr", "2a", 0, 0, 0], ["Fr", "4e", 0, 0, 0.2], ["Fr", "4e", 0, 0, 0.3968], ["Ag", "2b", 0, 0, 0.5], ["Cl", "4e", 0, 0, 0.1006], ["Cl", "4e", 0, 0, 0.2985]], "relaxed_in": "r²SCAN+rVV10", "starting_structure": "a guess, made by putting other elements into another crystal's structure, with its cell estimated from like compounds, by learned potentials and a fit to DFT's volumes"}, "values": {"sites": {"Fr1": {"Vzz_1e21_V_per_m2": -8.18, "asymmetry": 0.0}, "Fr2": {"Vzz_1e21_V_per_m2": -1.94, "asymmetry": 0.0}, "Fr3": {"Vzz_1e21_V_per_m2": 4.55, "asymmetry": 0.0}, "Ag": {"Vzz_1e21_V_per_m2": 0.39, "asymmetry": 0.0}, "Cl1": {"Vzz_1e21_V_per_m2": 0.0}, "Cl2": {"Vzz_1e21_V_per_m2": -0.185, "asymmetry": 0.0, "Vzz_axis": "along c (towards a neighbouring Fr)", "isotope": "35Cl", "quadrupole_coupling_size_MHz": 0.365, "highest_NQR_line_MHz": 0.183}}}, "ground_state": {"method": "r²SCAN+rVV10", "program": "dft", "energy_above_hull_meV_per_atom": 102, "magnetic_order": "none"}, "notes_on_the_results": {"notes": ["By Löwdin's projections, Cl2's p orbital along the axis of Vzz holds 1.94 electrons, and the two across it 1.94 each on average. These counts move charge from anions to cations, so they compare only between sites with like neighbours, and to about 0.03 electron. In our tests an imbalance of under 0.2 electron followed the gradient poorly.", "At Cl1, Vzz is under 0.005 in size, and is counted as zero."]}, "run_times": {"this_property": ["r²SCAN+rVV10 single point with electric field gradients (10 atoms, 128 k-points): 59 s on 4 vCPUs (Intel Xeon).", "r²SCAN+rVV10 single point (10 atoms, 128 k-points): 79 s on 4 vCPUs (Intel Xeon).", "Together these used 9.2 vCPU-minutes."]}}